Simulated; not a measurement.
{"material": "amorphous SiO₂/largely crystalline HfO₂ with an oxide layer of 75% Lu and 25% Sc", "family": "dipole layers between amorphous silica and largely crystalline hafnia", "design": {"dopant": "Sc", "codopant": "Lu", "share": 75}, "added_cations_1e14_per_cm2": {"Lu": 5.44, "Sc": 1.81}, "method": "Learned potentials made this structure. NEP89 quenched the two films, and PET-MAD relaxed them, and then, with every mass set to 25 u, melted the middle of the stack at 5000 K, held it at 3200 K for 4.5 ps, cooled it to 1400 K in 9 ps and then to 100 K, and relaxed it. r²SCAN at 500 eV (PAW, Γ point, dipole correction) then relaxed it for up to 12 steps, towards 0.12 eV/Å. Atoms tagged 0 stayed where the potentials put them, and those tagged 2 moved as one body. The undoped stacks' and crystalline oxides' values were calculated beforehand in the DFT code, with the same PAW files. A threshold shift is the vacuum step of a blank, which is the same stack with a layer of HfO₂, less this stack's.", "check_against_measurements": "This method missed its check: for six elements, differences between mean shifts were 0.32 V off, where 0.25 was allowed and predicting no change gives 0.44. That supports a large change's direction, and not its size. The other quantities are unchecked. No measured shift was compared for Lu. Measured with Sc alone, in other stacks: −0.05 V for a whole film of its oxide, with fixed charge taken out (Adachi et al., ECS Transactions 11(4), 157, 2007).", "limits": "There is no silicon channel, gate metal or fixed charge, and the layer was put at the interface by hand. The potentials have no explicit long-range electrostatics. PET-MAD's energies favour large dipoles more than r²SCAN's do, so it probably exaggerates differences between layers. The slab's free faces can set its gap. The melt's height is fixed by an assumed volume for each oxide, which the added thickness mostly repeats.", "note": "This is one small glass. Its step scatters from glass to glass by 0.6 to 1.2 V, depending on the layer, so only the mean of many is a prediction. A state's shares are as the DFT code divides it among the atoms, and another division would give other shares.", "zero_of_the_shifts": "The blank only adds HfO₂ to HfO₂, which should shift nothing, yet its vacuum step lies 0.26 ± 0.05 V from that of the stack with no layer, for an unknown cause. So the zero of these shifts is unsure by about that much, and those from the blank were mostly more negative than the measured ones. This layer's mean shift is negative from the blank and positive from the stack with no layer, so the calculation doesn't show which way it moves a threshold.", "threshold_shift_of_all_cells_V": {"mean": -0.256, "standard_error": 0.078, "cells": 124, "mean_from_the_stack_with_no_layer": 0.012}, "r2SCAN": {"vacuum_step_hafnia_less_silica_eV": -1.63, "slab_gap_eV": 4.028, "highest_filled_state_shares": {"O": 0.9, "Si": 0.04, "Hf": 0.0, "Sc": 0.0, "Lu": 0.05}, "lowest_empty_state_shares": {"O": 0.4, "Si": 0.0, "Hf": 0.25, "Sc": 0.34, "Lu": 0.0}, "threshold_shift_V": 0.485, "largest_force_left_eV_per_angstrom": 0.086, "dopants": {"Lu": {"effective_coordination_number": 5.32, "oxygen_bond_angstrom": 2.228, "share_of_its_oxygens_on_Si": 0.72, "share_of_its_oxygens_on_Hf": 0.52}, "Sc": {"effective_coordination_number": 4.63, "oxygen_bond_angstrom": 2.059, "share_of_its_oxygens_on_Si": 0.4, "share_of_its_oxygens_on_Hf": 0.7}}, "Si_O_Si_bridges": 36, "oxygens_on_one_Si": 24, "O_O_bonds": 0}, "structure_from_the_learned_potentials": {"cell_angstrom": [10.5, 10.5, 29.0], "elements": "O O O O O O O O O Si O O Si Si O Si Si Si O O O O O O O Si O O O O O Si O O O O O O O O O O Si Si Si O Si O O O Si O O O Si Si O O Si Si Si O Si O Si Si O O Si O Si Si O Hf O O Hf Hf Hf O O Hf Hf O O O O Hf O O O O Hf Hf Hf Hf Hf O O O O Hf Hf O O O Hf O Hf O O O Hf Hf O O Hf O O Hf O Hf O O O Hf Hf O O O O O O Hf O O O O O O O O O O O Sc O O Lu O O Lu Lu Lu O Lu Lu O O O O O O Sc", "tags": "01101110110101000101001000100111001000011100110111111101000100000100111121112212122111121122111111222112222212221121222222121221111122122212111111111111111111111111", "positions_angstrom": [[2.528, 2.356, 7.795], [5.619, 1.855, 12.896], [9.016, 7.991, 11.97], [9.384, 2.866, 5.522], [4.906, 6.674, 9.318], [9.088, 0.123, 17.787], [0.554, 5.784, 15.569], [5.701, 1.542, 8.18], [7.715, 3.69, 16.034], [10.079, 9.176, 12.239], [9.777, 0.232, 5.791], [2.741, 8.195, 10.974], [1.121, 2.605, 8.569], [9.15, 2.981, 15.7], [4.651, 5.591, 5.252], [5.046, 5.304, 8.406], [5.757, 1.38, 6.567], [0.058, 0.056, 9.415], [10.267, 6.33, 7.607], [1.548, 1.532, 14.78], [6.161, 8.542, 7.909], [0.676, 4.146, 8.412], [3.951, 9.209, 9.045], [8.3, 8.687, 6.24], [2.06, 7.514, 8.393], [2.782, 2.344, 6.176], [4.2, 1.578, 10.358], [6.246, 7.569, 5.467], [6.214, 5.723, 7.374], [8.837, 5.919, 14.186], [10.024, 10.148, 10.917], [4.812, 2.989, 13.738], [2.756, 3.814, 5.488], [6.211, 10.37, 6.093], [6.716, 2.196, 10.422], [10.495, 1.789, 7.727], [9.468, 9.701, 8.246], [2.093, 6.323, 6.083], [4.251, 1.66, 5.954], [1.477, 9.829, 9.209], [0.7, 1.605, 9.828], [5.992, 6.039, 17.494], [6.706, 8.83, 6.413], [8.045, 3.649, 6.108], [2.486, 8.611, 9.438], [8.047, 3.156, 12.423], [3.29, 5.213, 6.071], [4.844, 2.662, 15.338], [7.719, 0.56, 12.253], [4.082, 6.465, 13.031], [2.053, 1.929, 13.237], [5.272, 3.974, 9.306], [5.869, 8.917, 10.587], [10.132, 2.996, 16.937], [1.117, 7.121, 7.121], [6.996, 1.995, 11.98], [1.428, 1.684, 5.527], [7.371, 4.934, 5.28], [9.78, 4.975, 8.374], [5.561, 5.942, 13.315], [6.162, 5.963, 5.769], [6.855, 2.518, 6.132], [9.676, 9.382, 6.675], [8.59, 4.231, 7.548], [10.389, 1.69, 6.096], [5.305, 8.267, 9.225], [3.717, 4.89, 7.601], [0.492, 8.458, 6.43], [5.077, 6.513, 16.233], [9.249, 5.322, 9.867], [5.357, 2.338, 9.551], [10.326, 5.282, 14.228], [3.579, 9.085, 23.748], [5.28, 9.647, 15.142], [4.706, 1.802, 17.816], [0.144, 5.462, 20.126], [1.83, 2.685, 23.318], [1.831, 7.934, 23.315], [1.71, 1.465, 19.624], [7.082, 6.644, 23.684], [3.537, 0.551, 20.093], [3.579, 5.27, 22.217], [5.33, 7.933, 23.316], [2.326, 7.892, 14.665], [1.023, 8.66, 12.72], [7.259, 8.989, 14.565], [7.101, 5.313, 20.116], [0.084, 0.02, 22.217], [1.579, 5.585, 18.004], [9.826, 10.089, 13.608], [0.078, 3.835, 23.741], [5.329, 9.4, 21.928], [1.654, 9.826, 14.464], [8.729, 1.225, 19.472], [5.677, 6.49, 19.536], [2.048, 6.818, 16.359], [6.35, 2.219, 16.75], [8.853, 1.484, 15.162], [0.081, 6.646, 23.684], [3.582, 1.395, 23.69], [1.831, 4.149, 21.926], [8.784, 6.733, 19.585], [1.716, 6.783, 19.567], [8.832, 9.404, 21.924], [1.832, 1.422, 21.736], [8.834, 6.675, 21.73], [8.83, 2.683, 23.311], [0.081, 9.087, 23.742], [8.666, 9.851, 15.729], [7.077, 3.833, 23.737], [5.327, 1.421, 21.73], [7.081, 1.394, 23.681], [0.228, 4.122, 18.432], [0.29, 9.49, 18.073], [5.33, 6.672, 21.732], [3.681, 5.74, 16.185], [5.328, 2.684, 23.311], [8.83, 4.152, 21.923], [8.836, 1.424, 21.728], [0.08, 5.269, 22.216], [1.833, 6.671, 21.732], [7.08, 0.017, 22.215], [0.323, 9.559, 15.977], [3.58, 3.836, 23.743], [5.042, 9.491, 13.176], [7.079, 5.269, 22.216], [3.58, 0.018, 22.221], [2.044, 2.974, 18.371], [7.204, 2.254, 18.591], [6.034, 6.233, 14.927], [1.716, 0.405, 17.914], [7.105, 7.809, 19.42], [1.833, 9.398, 21.924], [8.832, 7.936, 23.312], [10.391, 7.963, 19.426], [3.58, 6.644, 23.688], [0.081, 1.394, 23.687], [5.328, 4.15, 21.921], [0.114, 0.099, 19.984], [7.081, 9.085, 23.741], [10.28, 2.618, 19.689], [3.641, 6.126, 19.898], [9.086, 5.498, 18.015], [1.964, 8.095, 17.942], [4.852, 8.104, 16.308], [2.246, 7.042, 12.684], [6.618, 0.348, 16.181], [5.552, 4.333, 13.295], [2.855, 1.751, 16.607], [0.844, 2.437, 12.376], [9.979, 3.665, 14.437], [8.729, 5.786, 11.843], [7.015, 8.891, 12.403], [8.069, 6.19, 16.214], [8.746, 8.121, 16.741], [9.531, 1.754, 13.057], [4.067, 10.237, 11.367], [3.415, 10.384, 15.498], [2.546, 0.416, 12.779], [7.083, 0.208, 20.139], [3.257, 3.013, 13.312], [0.537, 5.693, 12.83], [6.723, 6.557, 12.373], [5.411, 1.215, 19.646]]}, "structure_after_r2SCAN": {"cell_angstrom": [10.5, 10.5, 29.0], "elements": "O O O O O O O O O Si O O Si Si O Si Si Si O O O O O O O Si O O O O O Si O O O O O O O O O O Si Si Si O Si O O O Si O O O Si Si O O Si Si Si O Si O Si Si O O Si O Si Si O Hf O O Hf Hf Hf O O Hf Hf O O O O Hf O O O O Hf Hf Hf Hf Hf O O O O Hf Hf O O O Hf O Hf O O O Hf Hf O O Hf O O Hf O Hf O O O Hf Hf O O O O O O Hf O O O O O O O O O O O Sc O O Lu O O Lu Lu Lu O Lu Lu O O O O O O Sc", "tags": "01101110110101000101001000100111001000011100110111111101000100000100111121112212122111121122111111222112222212221121222222121221111122122212111111111111111111111111", "positions_angstrom": [[2.528, 2.356, 7.795], [5.918, 2.004, 12.861], [9.168, 8.047, 11.981], [9.384, 2.866, 5.522], [4.897, 6.677, 9.318], [9.357, 0.303, 17.633], [0.88, 5.916, 15.41], [5.701, 1.542, 8.18], [7.967, 3.906, 15.88], [10.228, 9.23, 12.232], [9.777, 0.232, 5.791], [2.728, 8.367, 10.888], [1.121, 2.605, 8.569], [9.387, 3.16, 15.563], [4.651, 5.591, 5.252], [5.046, 5.304, 8.406], [5.757, 1.38, 6.567], [0.098, 0.073, 9.336], [10.267, 6.33, 7.607], [1.766, 1.706, 14.662], [6.161, 8.542, 7.909], [0.676, 4.146, 8.412], [3.989, 9.234, 8.951], [8.3, 8.687, 6.24], [2.06, 7.514, 8.393], [2.782, 2.344, 6.176], [4.312, 1.63, 10.397], [6.246, 7.569, 5.467], [6.214, 5.723, 7.374], [9.106, 6.052, 14.096], [10.211, 10.094, 10.851], [5.06, 3.145, 13.616], [2.756, 3.814, 5.488], [6.211, 10.37, 6.093], [6.845, 2.297, 10.322], [10.495, 1.789, 7.727], [9.468, 9.701, 8.246], [2.093, 6.323, 6.083], [4.251, 1.66, 5.954], [1.53, 9.929, 8.958], [0.697, 1.621, 9.829], [6.273, 6.184, 17.331], [6.706, 8.83, 6.413], [8.045, 3.649, 6.108], [2.498, 8.709, 9.326], [8.289, 3.292, 12.257], [3.29, 5.213, 6.071], [5.096, 2.886, 15.223], [7.946, 0.686, 12.083], [4.248, 6.618, 12.891], [2.27, 2.075, 13.117], [5.29, 3.999, 9.312], [5.895, 8.93, 10.547], [10.36, 3.175, 16.809], [1.117, 7.121, 7.121], [7.222, 2.118, 11.858], [1.428, 1.684, 5.527], [7.371, 4.934, 5.28], [9.78, 4.975, 8.374], [5.72, 6.102, 13.179], [6.162, 5.963, 5.769], [6.855, 2.518, 6.132], [9.676, 9.382, 6.675], [8.59, 4.231, 7.548], [10.389, 1.69, 6.096], [5.306, 8.262, 9.209], [3.717, 4.89, 7.601], [0.492, 8.458, 6.43], [5.316, 6.632, 16.095], [9.269, 5.339, 9.852], [5.432, 2.377, 9.538], [10.597, 5.417, 14.105], [3.876, 9.317, 23.566], [5.505, 9.763, 15.047], [4.999, 2.04, 17.667], [0.424, 5.674, 19.951], [2.127, 2.916, 23.135], [2.128, 8.165, 23.133], [1.998, 1.667, 19.44], [7.379, 6.876, 23.502], [3.834, 0.736, 19.918], [3.876, 5.501, 22.035], [5.627, 8.164, 23.134], [2.652, 8.077, 14.57], [1.156, 8.752, 12.787], [7.451, 9.109, 14.457], [7.399, 5.535, 19.934], [0.381, 0.251, 22.035], [1.879, 5.769, 17.862], [9.926, 10.229, 13.523], [0.375, 4.067, 23.559], [5.626, 9.631, 21.746], [1.922, 9.982, 14.399], [9.021, 1.438, 19.28], [5.96, 6.693, 19.363], [2.354, 6.966, 16.218], [6.633, 2.386, 16.571], [9.026, 1.67, 15.048], [0.378, 6.877, 23.502], [3.878, 1.627, 23.508], [2.128, 4.38, 21.744], [9.066, 6.957, 19.396], [1.999, 6.994, 19.393], [9.129, 9.635, 21.742], [2.129, 1.654, 21.554], [9.13, 6.906, 21.548], [9.127, 2.914, 23.128], [0.378, 9.318, 23.56], [8.874, 10.0, 15.595], [7.374, 4.065, 23.555], [5.624, 1.652, 21.548], [7.378, 1.625, 23.499], [0.505, 4.326, 18.269], [0.58, 9.696, 17.915], [5.627, 6.903, 21.55], [3.942, 5.823, 16.032], [5.625, 2.915, 23.129], [9.126, 4.384, 21.74], [9.133, 1.655, 21.546], [0.377, 5.5, 22.033], [2.13, 6.902, 21.55], [7.377, 0.249, 22.033], [0.547, 9.733, 15.84], [3.877, 4.068, 23.561], [5.226, 9.654, 13.089], [7.376, 5.5, 22.033], [3.877, 0.25, 22.039], [2.331, 3.18, 18.201], [7.508, 2.449, 18.392], [6.241, 6.399, 14.766], [2.011, 0.604, 17.739], [7.374, 8.015, 19.23], [2.13, 9.629, 21.742], [9.128, 8.167, 23.13], [10.676, 8.175, 19.264], [3.877, 6.876, 23.505], [0.378, 1.626, 23.505], [5.625, 4.382, 21.739], [0.411, 0.308, 19.811], [7.378, 9.316, 23.559], [10.585, 2.824, 19.527], [3.926, 6.34, 19.734], [9.378, 5.7, 17.845], [2.248, 8.285, 17.772], [5.036, 8.214, 16.219], [2.396, 7.168, 12.588], [6.827, 0.481, 16.072], [5.759, 4.495, 13.125], [3.152, 1.982, 16.446], [1.083, 2.623, 12.251], [10.227, 3.805, 14.294], [8.808, 5.808, 11.817], [7.19, 9.039, 12.281], [8.292, 6.359, 16.079], [8.991, 8.289, 16.622], [9.776, 1.881, 12.919], [4.154, 10.254, 11.292], [3.683, 10.584, 15.401], [2.678, 0.529, 12.685], [7.382, 0.425, 19.962], [3.513, 3.107, 13.182], [0.797, 5.805, 12.705], [6.874, 6.715, 12.238], [5.701, 1.406, 19.462]]}, "run_times": ["melt and quench of 2 cells with the learned potential PET-MAD, 64 runs (164 atoms): 2,024 to 5,140 s each on 4 vCPUs (AMD EPYC, Intel Xeon).", "r²SCAN relaxation, 128 runs (164 atoms): 130 to 1,020 s each on 16 vCPUs (AMD EPYC, Intel Xeon).", "HSE06 single point, 4 runs (164 atoms): 425 to 596 s each on 16 vCPUs (AMD EPYC)."]}